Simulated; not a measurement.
{"material": "amorphous B₇₄H₁₉C₇ at 2.103 g/cm³", "family": "covalent amorphous films", "design": {"base": "B", "second": "H", "second_percent": 19, "third": "C", "third_percent": 7, "fourth": null, "fourth_percent": 0, "packing": 92}, "nominal_atomic_percent": {"B": 74.0, "C": 7.0, "H": 19.0}, "method": "One cell of this glass, which learned potentials quenched from the melt and DFT then relaxed. One cell's values scatter about the glass's. Springs hindered gas molecules from forming while it was hot, and where there is Si they also hinder any O from bonding to C or H. The density is an input. So fast a quench leaves far more dangling bonds than a real film has, and the composition may really crystallise or unmix. VASP then calculated the cells in r²SCAN+rVV10 at one k-point, without spin. A cell counts as relaxed if no force is over 0.15 eV/Å. A learned potential proposes how the ions follow a strain or a field, and directions in which it slides are pinned. That can leave one cell's modulus a fifth too high. The moduli are Voigt's averages, an upper bound. Neighbours are counted within 0.4 Å of the sum of their covalent radii but not across four-membered rings, and their means are over the atoms other than hydrogen. The mean bond length averages each kind of bond's median, and leaves out bonds to hydrogen. The formation energy is from the elements' crystals and molecules, whose runs had their own cutoff and k-meshes, with no correction. The electrons' responses are plain r²SCAN's. The spectrum is of independent electrons on a finer mesh, with the empty bands raised by HSE06's shift. The index is at 633 nm, from ε∞ in a finite field, with that spectrum's dispersion. A defect's absorption can pull a cell's index below √ε∞.", "check_against_measurements": {"summary": "Against measurements on deposited films, at their measured densities, this method's mean error, and its root-mean-square error in a change, were: Young's modulus 15% high and 31% (9 cases, and 4 with no value); index 31% high and 76% (10 cases, and 7 with no value); dielectric constant κ 4% low and 23% (13 cases, and 1 with no value). Over amorphous materials of all sorts, they were 1% high and 2% for 50 bond lengths, and 1% high and 13% for 53 coordination numbers. The index did no better than predicting no change. No formation energy or thermal conductivity was compared.", "properties": {"Young's modulus": {"bar": "missed, with an error in a change of 31%, against a bar of 22% and 143% for predicting no change", "least_change_taken_as_resolved": "37%"}, "dielectric constant κ": {"bar": "missed, with an error in a change of 23%, against a bar of 15% and 40% for predicting no change", "least_change_taken_as_resolved": "27%"}, "mean bond length": {"bar": "missed, with an error in a change of 2.7% among films, against a bar of 2% and 22% for predicting no change", "least_change_taken_as_resolved": "4%"}, "mean coordination number": {"bar": "missed, with an error in a change of 13% (15% among films), against a bar of 10% and 69% for predicting no change", "least_change_taken_as_resolved": "17%"}}, "failed": {"refractive index": "an error in a change of 76%, against a bar of 3.5% and 18% for predicting no change"}}, "atoms_in_the_cell": {"B": 86, "C": 8, "H": 22}, "density_g_per_cm3": 2.103, "youngs_modulus_gpa": 257.279, "mean_coordination": 5.766, "mean_bond_length_angstrom": 1.766, "formation_energy_ev_per_atom": 0.17, "pressure_gpa": 2.906, "bulk_modulus_gpa": 144.306, "shear_modulus_gpa": 106.945, "failures": [], "structure_from_the_learned_potential": {"cubic_cell_side_angstrom": 9.388, "positions_angstrom": {"B": [[0.587, 8.749, 0.227], [3.597, 1.973, 5.254], [1.833, 7.062, 1.181], [2.387, 2.253, 6.579], [2.148, 3.069, 1.96], [2.328, 5.625, 0.307], [8.975, 7.801, 2.768], [2.327, 0.339, 3.301], [4.0, 6.304, 7.434], [0.796, 1.978, 5.765], [5.108, 5.664, 3.403], [2.855, 3.966, 3.302], [5.721, 0.933, 7.376], [2.599, 7.063, 2.733], [6.829, 4.234, 7.899], [8.253, 1.256, 1.811], [8.7, 5.464, 0.001], [6.605, 5.491, 6.582], [7.195, 0.941, 3.457], [3.494, 3.638, 5.992], [0.211, 5.113, 2.84], [5.795, 0.268, 4.372], [7.985, 4.506, 6.644], [5.857, 6.305, 0.013], [0.663, 5.506, 1.055], [2.104, 1.125, 5.104], [8.828, 2.662, 1.444], [8.249, 7.838, 4.364], [0.419, 1.014, 1.083], [2.171, 6.031, 5.243], [5.559, 5.549, 7.935], [2.895, 5.188, 6.559], [6.381, 7.913, 4.283], [8.569, 3.966, 8.186], [0.414, 2.748, 4.127], [7.969, 5.283, 3.302], [4.776, 5.013, 6.476], [7.561, 7.916, 1.466], [1.425, 7.464, 7.584], [7.428, 9.255, 4.81], [7.452, 7.051, 3.029], [6.786, 6.918, 7.821], [3.915, 6.367, 5.653], [9.242, 5.36, 7.514], [3.208, 0.633, 6.635], [1.872, 5.495, 3.684], [3.097, 7.673, 8.075], [1.165, 7.302, 5.855], [3.547, 5.495, 2.845], [2.874, 7.685, 5.074], [2.512, 1.329, 8.051], [4.042, 8.674, 0.076], [2.482, 6.035, 8.114], [8.511, 2.011, 3.401], [0.573, 3.808, 1.74], [3.392, 4.443, 1.348], [2.349, 8.525, 0.26], [5.555, 5.811, 5.101], [8.855, 9.363, 3.657], [8.534, 6.835, 8.244], [0.76, 1.016, 4.126], [2.16, 1.344, 1.771], [1.611, 0.751, 9.371], [0.872, 6.688, 2.555], [5.584, 0.647, 2.657], [6.571, 5.642, 2.517], [5.751, 7.201, 2.722], [4.179, 0.613, 8.249], [2.346, 8.511, 6.53], [7.509, 4.041, 0.109], [8.862, 9.057, 1.626], [5.806, 4.504, 9.332], [6.981, 5.36, 0.925], [1.805, 4.072, 0.587], [1.339, 5.831, 6.872], [7.481, 6.828, 0.163], [3.194, 0.664, 0.454], [4.78, 7.255, 0.816], [6.444, 4.74, 3.949], [3.98, 7.887, 6.575], [5.568, 8.6, 1.618], [3.45, 6.371, 1.372], [7.017, 0.173, 1.712], [4.796, 8.603, 3.357], [4.955, 0.977, 5.658], [8.145, 6.328, 6.618]], "C": [[1.227, 3.811, 3.257], [4.601, 3.703, 0.587], [7.095, 0.921, 8.116], [3.725, 3.308, 4.421], [4.689, 9.283, 6.801], [3.162, 8.347, 3.603], [8.982, 6.999, 5.426], [0.143, 8.043, 8.301]], "H": [[9.168, 6.07, 4.866], [1.711, 3.496, 8.943], [0.458, 3.165, 5.373], [9.164, 2.946, 8.22], [4.928, 1.654, 8.236], [9.165, 8.831, 7.637], [4.753, 3.375, 4.097], [7.634, 2.978, 0.855], [7.002, 1.514, 9.019], [4.097, 3.17, 9.171], [8.166, 3.864, 5.685], [6.326, 7.933, 7.457], [4.998, 2.924, 1.234], [5.703, 1.845, 6.41], [7.713, 0.227, 5.894], [6.027, 7.085, 5.223], [9.297, 1.571, 6.419], [4.764, 3.651, 6.538], [7.373, 9.316, 8.429], [4.958, 1.601, 2.367], [6.45, 3.578, 4.178], [7.909, 1.354, 7.55]]}}, "structure_relaxed_by_dft": {"cubic_cell_side_angstrom": 9.388, "positions_angstrom": {"B": [[0.401, 8.866, 0.199], [3.626, 2.008, 5.357], [1.904, 7.028, 1.196], [2.293, 2.226, 6.53], [2.092, 3.054, 1.957], [2.343, 5.605, 0.315], [9.007, 7.785, 2.761], [2.321, 0.327, 3.245], [4.052, 6.274, 7.454], [0.747, 1.986, 5.719], [5.104, 5.654, 3.432], [2.802, 3.988, 3.344], [5.82, 0.901, 7.378], [2.615, 7.054, 2.743], [6.837, 4.17, 7.871], [8.052, 1.269, 1.915], [8.74, 5.439, 9.376], [6.636, 5.498, 6.555], [7.152, 1.047, 3.507], [3.493, 3.641, 6.004], [0.229, 5.119, 2.861], [5.796, 0.272, 4.368], [8.009, 4.474, 6.623], [5.87, 6.292, 9.356], [0.673, 5.483, 1.058], [2.098, 1.347, 4.925], [8.706, 2.7, 1.527], [8.248, 7.817, 4.331], [0.266, 1.172, 1.074], [2.2, 6.069, 5.252], [5.612, 5.532, 7.889], [2.923, 5.175, 6.548], [6.413, 7.933, 4.251], [8.618, 3.961, 8.21], [0.309, 2.704, 4.066], [7.978, 5.326, 3.339], [4.763, 5.041, 6.441], [7.682, 7.868, 1.416], [1.481, 7.442, 7.64], [7.462, 9.275, 4.774], [7.462, 7.04, 2.951], [6.831, 6.892, 7.798], [3.946, 6.402, 5.632], [9.29, 5.31, 7.462], [3.333, 0.628, 6.668], [1.902, 5.587, 3.683], [3.176, 7.638, 8.082], [1.196, 7.335, 5.896], [3.544, 5.47, 2.874], [2.867, 7.75, 5.117], [2.422, 1.18, 7.966], [3.899, 8.542, 0.112], [2.517, 6.029, 8.127], [8.216, 2.322, 3.293], [0.533, 3.8, 1.759], [3.39, 4.43, 1.363], [2.169, 8.577, 0.455], [5.618, 5.886, 5.111], [8.921, 9.306, 3.622], [8.566, 6.811, 8.223], [0.75, 0.97, 4.182], [2.132, 1.329, 1.734], [1.507, 0.797, 0.028], [0.891, 6.664, 2.562], [5.558, 0.633, 2.645], [6.538, 5.639, 2.495], [5.747, 7.204, 2.668], [4.165, 0.61, 8.272], [2.412, 8.517, 6.657], [7.559, 4.005, 0.124], [8.787, 9.126, 1.663], [5.806, 4.47, 9.309], [6.944, 5.334, 0.911], [1.792, 4.069, 0.603], [1.376, 5.835, 6.862], [7.525, 6.787, 0.135], [3.137, 0.628, 0.381], [4.825, 7.194, 0.85], [6.463, 4.764, 3.971], [4.048, 7.88, 6.599], [5.439, 8.619, 1.6], [3.472, 6.347, 1.406], [6.959, 0.125, 1.587], [4.77, 8.598, 3.337], [5.008, 1.018, 5.687], [8.204, 6.291, 6.586]], "C": [[1.196, 3.717, 3.227], [4.592, 3.682, 0.58], [7.168, 0.921, 8.134], [3.713, 3.285, 4.412], [4.776, 9.267, 6.876], [3.146, 8.361, 3.625], [9.015, 7.016, 5.425], [0.151, 8.039, 8.278]], "H": [[9.279, 6.102, 4.873], [1.722, 3.472, 8.956], [0.324, 3.17, 5.289], [9.193, 2.928, 8.258], [4.929, 1.639, 8.296], [9.213, 8.759, 7.515], [4.738, 3.338, 4.069], [7.59, 2.898, 0.759], [7.04, 1.49, 9.054], [4.069, 3.122, 9.184], [8.173, 3.801, 5.677], [6.388, 7.908, 7.423], [5.03, 2.912, 1.225], [5.785, 1.854, 6.413], [7.708, 0.204, 5.887], [6.102, 7.145, 5.286], [9.276, 1.535, 6.395], [4.793, 3.679, 6.516], [7.463, 9.302, 8.419], [4.942, 1.588, 2.309], [6.386, 3.61, 4.264], [7.986, 1.38, 7.583]]}}, "run_times": ["melt and quenches on learned NEPs in LAMMPS, and an anneal on PET-MAD-S 1.6, 6 runs (114 to 116 atoms): 5,991 to 7,577 s each on 4 vCPUs (AMD EPYC).", "r²SCAN+rVV10 relaxation in VASP, 6 runs (114 to 116 atoms): 409 to 825 s each on 16 vCPUs (AMD EPYC, Intel Xeon).", "r²SCAN response to a field in VASP, 3 runs (116 atoms): 445 to 859 s each on 16 vCPUs (AMD EPYC, Intel Xeon).", "r²SCAN+rVV10 force constants in VASP, with no result: 448 s on 16 vCPUs (AMD EPYC).", "r²SCAN+rVV10 elastic constants in VASP, with no result: 442 s on 16 vCPUs (AMD EPYC).", "HSE06 levels in VASP, 4 runs (114 to 116 atoms): 45 to 62 s each on 16 vCPUs (AMD EPYC, Intel Xeon).", "r²SCAN optical spectrum in VASP, 4 runs (114 to 116 atoms): 159 to 215 s each on 16 vCPUs (AMD EPYC, Intel Xeon).", "r²SCAN+rVV10 force constants in VASP, 2 runs (116 atoms): 439 to 626 s each on 16 vCPUs (AMD EPYC, Intel Xeon).", "r²SCAN+rVV10 elastic constants in VASP, 5 runs (114 to 116 atoms): 762 to 1,670 s each on 16 vCPUs (AMD EPYC, Intel Xeon).", "r²SCAN response to a field in VASP, with no result: 1,962 s on 16 vCPUs (AMD EPYC)."]}